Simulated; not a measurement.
{"formula": "Eu2CdTl", "space_group": "Fm-3m", "property": "plasma frequency and Fermi velocity", "method": {"name": "r²SCAN", "program": "The DFT code and BoltzTraP2 26.3.1", "known_error": "In our tests on 28 metals, its plasma frequencies missed the measured ones by 13% in the median and were mostly too high, most of all in the magnets Fe and FeSn, at 1.7 and 2.6 times the measured."}, "notes": ["BoltzTraP2 interpolated the bands from 581 irreducible k-points. The sums over the Fermi surface are at 300 K, without spin–orbit coupling, averaged over magnetic domains. The plasma frequency is Drude's, unscreened. All electrons are taken to have one mean free path λ, which isn't calculated. Correlations that make electrons heavier are left out.", "These are the figures of the magnetic order that is given, and can change much with that order.", "The remaining notes are on the crystal's structure and ground state.", "r²SCAN puts Eu's filled 4f levels too high, which narrows the gap of a compound of divalent Eu or closes it, and its volume can be 5% too small.", "r²SCAN can choose the wrong magnetic order in a metal."], "caution": "The crystal's structure or ground state is in some doubt; see the notes after the results.", "structure": {"cell": {"a": 7.862}, "sites": [["Eu", "8c", 0.25, 0.25, 0.25], ["Cd", "4a", 0, 0, 0], ["Tl", "4b", 0.5, 0.5, 0.5]], "relaxed_in": "r²SCAN", "starting_structure": "a calculated one from the Materials Project"}, "values": {"plasma_frequency_eV": 3.05, "rms_fermi_velocity_1e5_m_per_s": 3.74, "resistivity_times_mean_free_path_1e-16_ohm_m2": 23.5}, "ground_state": {"method": "r²SCAN", "program": "dft", "energy_above_hull_meV_per_atom": 0, "magnetic_order": "antiferromagnetic"}, "notes_on_the_results": {"notes": ["On their own k-mesh, these sums have 0.77 states per eV and atom at the Fermi level.", "The remaining notes are on the crystal's structure and ground state.", "In its magnetic order, a distortion strains the crystal by up to 1.0%, which is averaged out in the structure that is given."]}, "run_times": {"this_property": ["r²SCAN single point with band energies, 7 runs (8 atoms, 392 k-points, spin-polarised): from 24 s (bands at 40 k-points) to 49 s (bands at 320 k-points) on 16 vCPUs (Intel Xeon), summing to 4.4 min.", "BoltzTraP2, band interpolation and Boltzmann transport, 4 runs (8 atoms, 32 bands): from 14 s (40 irreducible k-points) to 20 s (581 irreducible k-points) on 4 vCPUs (AMD EPYC), summing to 67 s.", "Together these used 75 vCPU-minutes."]}}